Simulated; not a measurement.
{"formula": "LaCu2GaSi", "space_group": "I4mm", "property": "electric field gradients and quadrupole couplings", "method": {"name": "r²SCAN", "program": "dft", "known_error": "In our tests on 74 crystals, 83 quadrupole couplings of various elements lay typically 10% from the measured ones, and within 25% four times in five, though small ones can be far off."}, "notes": ["The gradients are for atoms at rest. Vzz is the tensor's principal value of largest size. A coupling is the size of eQVzz/h, for the isotope's tabulated quadrupole moment Q (Stone, IAEA, INDC(NDS)-0833, 2021)."], "caution": "Some of these results are doubtful; see the notes after them.", "structure": {"cell": {"a": 4.211, "c": 9.985}, "sites": [["La", "2a", 0, 0, 0], ["Cu", "4b", 0, 0.5, 0.2436], ["Ga", "2a", 0, 0, 0.3747], ["Si", "2a", 0, 0, 0.6276]], "relaxed_in": "r²SCAN", "starting_structure": "a calculated one from the Open Quantum Materials Database"}, "values": {"sites": {"La": {"Vzz_1e21_V_per_m2": 3.74, "asymmetry": 0.0, "isotope": "139La", "quadrupole_coupling_size_MHz": 18.6, "highest_NQR_line_MHz": 3.99}, "Cu": {"Vzz_1e21_V_per_m2": 1.32, "asymmetry": 0.67, "Vzz_axis": "at right angles to c", "isotope": "63Cu", "quadrupole_coupling_size_MHz": 7.03, "highest_NQR_line_MHz": 3.77}, "Ga": {"Vzz_1e21_V_per_m2": 1.79, "asymmetry": 0.0, "isotope": "69Ga", "quadrupole_coupling_size_MHz": 7.38, "highest_NQR_line_MHz": 3.69}, "Si": {"Vzz_1e21_V_per_m2": 2.71, "asymmetry": 0.0}}}, "ground_state": {"method": "r²SCAN", "program": "dft", "energy_above_hull_meV_per_atom": 11, "magnetic_order": "none"}, "notes_on_the_results": {"notes": ["By Löwdin's projections, Cu's d orbitals hold 9.69 electrons, and dxy + dx²−y² − (dxz + dyz)/2 − dz² is −0.02, with z along the axis of Vzz. These counts move charge from anions to cations, so they compare only between sites with like neighbours, and to about 0.03 electron. A positive imbalance makes Vzz more positive, but uneven p orbitals, which aren't counted, often outweigh it.", "At La, Ga and Si, a coarser mesh of k-points may change the gradient by up to a quarter, or by 0.04 × 10²¹ V/m² where it is small.", "The remaining notes are on the crystal's structure and ground state.", "The crystal lies 11 meV per atom above another structure of this formula, one built by analogy with a form of LaCu₂GaGe, in space group P4/nmm."]}, "run_times": {"this_property": ["r²SCAN single point with electric field gradients, 2 runs (5 atoms): 22 s (2,025 k-points) and 42 s (4,500 k-points) on 4 vCPUs (AMD EPYC).", "r²SCAN single point (5 atoms, 972 k-points): 16 s on 4 vCPUs (AMD EPYC).", "Together these used 5.3 vCPU-minutes."]}}